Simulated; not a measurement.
{"formula": "Li3N", "space_group": "P6/mmm", "property": "the elastic constants, and the bulk, shear and Young's moduli", "method": {"name": "small strains, starting from the crystal as relaxed in revPBE+D3", "program": "our DFT code", "run_in": "revPBE+D3", "as_run": ["Our DFT code strained the relaxed crystal, in revPBE+D3."], "in_general": "The cell is strained slightly along each independent direction, its atoms are relaxed, and the elastic constants are read from the stresses, in the ground state's own method and magnetic order. The moduli are Hill's means for a dense polycrystal at 0 K. They say how a perfect crystal gives at first, and nothing of when it yields or breaks. Our DFT code, VASP or ABINIT gives the forces and stresses, and our own scripts fit the constants to them. Outside our DFT code they also relax the atoms, and they correct VASP's stress for its cutoff."}, "notes": ["Our DFT code strained the relaxed crystal, in revPBE+D3."], "caution": "Some of these results are doubtful; see the notes after them.", "structure": {"cell": {"a": 3.517, "c": 3.729}, "sites": [["Li", "1a", 0, 0, 0], ["Li", "2d", "1/3", "2/3", 0.5], ["N", "1b", 0, 0, 0.5]], "relaxed_in": "revPBE+D3", "starting_structure": "a measured one from the Crystallography Open Database"}, "values": {"bulk_modulus_in_GPa": null, "shear_modulus_in_GPa": null, "Young's_modulus_in_GPa": null}, "notes_on_the_results": {"notes": ["Stiffness: a strain of about 1% moves atoms by up to 0.25 Å, and that cell ends about 4 meV per atom below the relaxed crystal. So the crystal is unstable, or only a small barrier keeps it from a lower structure, and there are no reliable elastic constants. Atoms of the site Li2 move furthest, one of them roughly along c, under the strain ε₁ = −0.3%, ε₂ = −0.8%, ε₄ = −0.8%, ε₅ = +1.3%, ε₆ = −0.9% (x along a and y in the plane of a and b).", "A linear fit to the stresses all the same gives, in GPa, C₁₁ = 130, C₁₂ = 31.5, C₁₃ = −1.5, C₃₃ = 184, C₄₄ = 8.8 (atoms relaxed under strains of about 1%, x along a and y in the plane of a and b). Hill's mean of those gives a bulk modulus of 55.6 GPa and a shear modulus of 29.5 GPa. These numbers may be far off, and don't count as results.", "That fit includes the lower structure's stress, so its numbers aren't this crystal's."]}, "run_times": {"this_calculation": ["Our DFT code, revPBE+D3 relaxation in a fixed cell for the elastic constants, 4 runs (4 atoms, 8×8×8 k-mesh): from 1 s (1 step) to 11 s (12 steps) on 4 vCPUs (Intel Xeon), summing to 24 s."]}}